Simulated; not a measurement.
{"formula": "C4H5ON2Br", "space_group": "P-1", "property": "Bader charges", "method": {"name": "r²SCAN+rVV10, with Bader's analysis of the density", "program": "our DFT code", "known_error": "In our tests on over 100 crystals, our DFT code's and VASP's mean charges of an element differed by 0.01 e in the median, and by about 0.3 e at most, in perchlorates, where our DFT code's match a calculation with all the electrons."}, "notes": ["Sites are numbered by element in the order of the structure's list, and are given only where an element's atoms differ by 0.05 e or more.", "A Bader charge is not an oxidation state: in a salt it's usually smaller, and in an alloy it also counts how the atoms share the space.", "Our own script averages the atoms' charges, and gives any maximum of the density on a bond between two like atoms of a non-metal or metalloid to those atoms.", "The remaining notes are on the crystal's structure and ground state.", "In a crystal of molecules, the gap in r²SCAN+rVV10 was typically 35 to 45% narrower than by G₀W₀ in our tests."], "structure": {"cell": {"a": 6.25, "b": 7.079, "c": 7.188, "alpha": 93.84, "beta": 99.32, "gamma": 116.56}, "sites": [["C", "2i", 0.0406, 0.1065, 0.2551], ["C", "2i", 0.1399, 0.0988, 0.7867], ["C", "2i", 0.2514, 0.0984, 0.3548], ["C", "2i", 0.3993, 0.1951, 0.8845], ["H", "2i", 0.4169, 0.1499, 1.0264], ["H", "2i", 0.3887, 0.7662, 0.5117], ["H", "2i", 0.4843, 0.3686, 0.8982], ["H", "2i", 0.5017, 0.1407, 0.8045], ["H", "2i", 0.5183, 0.4034, 0.3791], ["O", "2i", 0.0503, 0.2272, 0.7189], ["N", "2i", 0.201, 0.8979, 0.3695], ["N", "2i", 0.4724, 0.2663, 0.4338], ["Br", "2i", 0.014, 0.3511, 0.2064]], "relaxed_in": "r²SCAN+rVV10", "starting_structure": "a measured one from the Crystallography Open Database"}, "values": {"mean_charges_e": {"C": 0.41, "H": 0.22, "O": -0.8, "N": -0.97, "Br": -0.01}, "charges_of_unlike_sites_e": {"C1": -0.04, "C2": 0.54, "C3": 1.13, "C4": 0.0, "H1": 0.05, "H2": 0.5, "H3": 0.04, "H4": 0.09, "H5": 0.44, "N1": -0.64, "N2": -1.3}, "mean_basin_volumes_Å3": {"C": 8.4, "H": 5.2, "O": 13.7, "N": 15.1, "Br": 35.0}}, "ground_state": {"method": "r²SCAN+rVV10", "program": "our DFT code", "energy_above_hull_meV_per_atom": 396, "magnetic_order": "none"}, "notes_on_the_results": {"notes": ["The remaining notes are on the crystal's structure and ground state.", "Its volume ends 8% smaller than in the measured structure from which it began. The calculation leaves out thermal and zero-point expansion."]}, "run_times": {"this_property": ["Our DFT code, r²SCAN+rVV10 single point with Bader charges (26 atoms, 168 k-points): 20 s on 16 vCPUs (AMD EPYC)."]}}